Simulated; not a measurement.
{"material": "amorphous Si₈₆N₁₄ at 2.344 g/cm³", "nominal_atomic_percent": {"N": 14.0, "Si": 86.0}, "how_its_cells_were_made": "Learned potentials (NEPs) cooled 6 melts of about 100 atoms (starting temperature 2700 to 3000 K) at 4.9 to 79 K/ps, at the stated density. Of several coolings of each, the amorphous one of lowest energy was annealed by the learned potential PET-MAD. The amorphous ones were 6 from NEP89. VASP, in r²SCAN+rVV10 without spin, then relaxed each glass's atoms at 0 K. Springs hindered gas molecules from forming while it was hot. The density is an input. So fast a quench leaves far more dangling bonds than a real film has, and the composition may really crystallise or unmix.", "cells": 6, "density": {"method": "It's an input.", "g_per_cm3": 2.34}, "pressure": {"method": "The static pressure at that density, in r²SCAN+rVV10 by our DFT code.", "known_error": "It was within 1.5 GPa of VASP's in 19 films. It depends on the quench, and isn't a prediction of a deposited film's stress.", "gpa": -1.3}, "thermal_conductivity": {"method": "Calculated by the harmonic theory of Allen and Feldman, in r²SCAN+rVV10 without spin, by our plane-wave PAW DFT code. That relaxed each cell's atoms again at its volume, to 0.003 eV/Å, and found its force constants by perturbation theory, at 500 eV and the k-point (¼, ¼, ¼). They were interpolated to 4×4×4 wavevectors, with the long-ranged forces of the Born charges. Those forces are left out in cells 1, 3, 4, 5 and 6, where the filled and empty levels at that k-point, which may be a defect's, lie within 0.5 eV, and the levels there are smeared by 0.05 eV. A mode's diffusivity sums its couplings to the others by the heat flux, and we gave that sum's delta function a Gaussian's standard deviation of 1.1 to 1.2 meV, which is four spacings of the lower half of the modes. The modes have Bose–Einstein statistics, and the structure is frozen at every temperature. Anharmonicity, the long free paths of sound waves, any electrons' heat and a film's interfaces are left out.", "known_error": "It failed its check, and can read far too low. For 17 films of silicon nitride, silicon and carbon at room temperature, it gave a median 0.7 of the measured value, and 0.4 to 1.0 for eight in ten. It told them apart no better than one constant does. Hydrogenated silicon came out at a third of the measured value, and a bulk diamond-like carbon at under a tenth. Three carbon films read 0.8 to 1.5 at room temperature, and 0.4 to 0.9 at 100 K.", "numerical_tests": "In tests on ten networks' cells, more k-points moved the value at 300 K by 1% or less, and the Born charges' forces by up to 3%. Twice the atoms raised silicon's by 11%. VASP's force constants, with our own sum, agreed within about 1% in one cell.", "cautions": ["Some of these results are doubtful; see the notes after them."], "at_300_k_w_per_m_k": 0.765, "its_standard_error_over_the_cells": 0.01, "by_cell_at_300_k_w_per_m_k": {"1": 0.795, "2": 0.808, "3": 0.73, "4": 0.733, "5": 0.774, "6": 0.747}, "thermal_diffusivity_at_300_k_mm2_per_s": 0.449, "by_temperature_w_per_m_k": {"100 K": 0.44, "150 K": 0.591, "200 K": 0.679, "250 K": 0.732, "300 K": 0.765, "400 K": 0.801, "500 K": 0.82, "600 K": 0.83}, "notes_on_the_results": {"cautions": ["In cells 1 and 6, halving or doubling the Gaussian changes the value at 300 K by 11 to 12%.", "In every cell, halving or doubling the Gaussian changes the value at 100 K by 12 to 20%."]}}, "minimum_thermal_conductivity": {"method": "Cahill and Pohl's formula, for comparison, with the speeds of sound from Voigt's averages of VASP's r²SCAN+rVV10 elastic constants. For those a learned potential proposed how the ions follow a strain.", "known_error": "For 17 films, the value at 300 K was a median 0.75 of the measured one, and 0.55 to 1.5 for eight in ten. It told them apart no better than one constant does.", "longitudinal_and_transverse_speeds_km_per_s": [7.9, 4.59], "at_300_k_w_per_m_k": 1.1, "at_high_temperature_w_per_m_k": 1.4}, "thermodynamics": {"method": "Our harmonic sums over the same r²SCAN+rVV10 modes of our DFT code, at constant volume.", "known_error": "They weren't checked against measurements. They leave out anharmonicity, expansion, the glass transition and the configurational entropy.", "heat_capacity_j_per_g_k": {"100 K": 0.274, "150 K": 0.443, "200 K": 0.57, "250 K": 0.662, "300 K": 0.727, "400 K": 0.808, "500 K": 0.854, "600 K": 0.882}, "vibrational_entropy_at_300_k_j_per_k_and_mole_of_atoms": 18.4, "zero_point_energy_mev_per_atom": 68.5}, "vibrations": {"method": "Our sums over the same harmonic r²SCAN+rVV10 modes and Allen–Feldman diffusivities of our DFT code, with the cells pooled. A participation ratio is 1 where all atoms share a mode's energy equally.", "known_error": "They weren't checked against measurements. In four cells of various glasses, VASP's wavenumbers agreed within about 5 cm⁻¹ (root mean square). So small a cell describes the lowest band poorly, and overstates a localised mode's participation ratio.", "columns": ["per cent of the modes", "their mean diffusivity in mm²/s", "per cent of the conductivity at 300 K", "their mean participation ratio at Γ", "per cent of the infrared intensity at Γ, by the Born charges of cell 2"], "by_wavenumber_per_cm": {"0 to 100": [3.5, 1.715, 17.5, 0.4, 0.2], "100 to 200": [22.8, 0.617, 39.3, 0.51, 1.3], "200 to 300": [14.1, 0.578, 21.2, 0.51, 1.8], "300 to 400": [17.9, 0.345, 14.4, 0.46, 2.9], "400 to 500": [22.3, 0.144, 6.6, 0.35, 8.9], "500 to 600": [9.2, 0.049, 0.8, 0.16, 5.0], "600 to 700": [1.2, 0.01, 0.0, 0.06, 10.0], "700 to 800": [3.2, 0.017, 0.1, 0.04, 20.0], "800 to 900": [3.7, 0.017, 0.1, 0.05, 42.4], "900 to 1000": [1.9, 0.01, 0.0, 0.04, 7.4], "1000 to 1100": [0.2, 0.0, 0.0, 0.02, 0.0]}}, "run_times": ["r²SCAN+rVV10 relaxation, perturbation theory and Allen–Feldman sums in our DFT code, 5 runs (100 atoms): 607 to 705 s each on 16 vCPUs (AMD EPYC).", "r²SCAN+rVV10 relaxation, perturbation theory with a field and Allen–Feldman sums in our DFT code (100 atoms): 882 s on 16 vCPUs (AMD EPYC)."]}